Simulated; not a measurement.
{"formula": "Y2CuSn", "space_group": "Amm2", "property": "electric field gradients and quadrupole couplings", "method": {"name": "r²SCAN", "program": "dft", "known_error": "In our tests on 74 crystals, 83 quadrupole couplings of various elements lay typically 10% from the measured ones, and within 25% four times in five, though small ones can be far off."}, "notes": ["The gradients are for atoms at rest. Vzz is the tensor's principal value of largest size. A coupling is the size of eQVzz/h, for the isotope's tabulated quadrupole moment Q (Stone, IAEA, INDC(NDS)-0833, 2021). A site's number counts its element's sites in the structure's order.", "Spin–orbit coupling is left out, which can move the gradients at and beside Sn. In our tests it moved some heavy elements' by next to nothing, and Bi's in Bi₂Se₃ by over half."], "caution": "Some of these results are doubtful; see the notes after them.", "structure": {"cell": {"a": 4.273, "b": 4.227, "c": 11.114}, "sites": [["Y", "2a", 0, 0, 0], ["Y", "2b", 0.5, 0, 0.2827], ["Cu", "2a", 0, 0, 0.7242], ["Sn", "2b", 0.5, 0, 0.5701]], "relaxed_in": "r²SCAN", "starting_structure": "a guess, made by putting other elements into a known structure and scaling its cell"}, "values": {"sites": {"Y1": {"Vzz_1e21_V_per_m2": 0.28, "asymmetry": 0.76}, "Y2": {"Vzz_1e21_V_per_m2": 2.3, "asymmetry": 0.12}, "Cu": {"Vzz_1e21_V_per_m2": 2.2, "asymmetry": 0.69, "Vzz_axis": "along b", "isotope": "63Cu", "quadrupole_coupling_size_MHz": 11.7, "highest_NQR_line_MHz": 6.31}, "Sn": {"Vzz_1e21_V_per_m2": -5.0, "asymmetry": 0.37}}}, "ground_state": {"method": "r²SCAN", "program": "dft", "energy_above_hull_meV_per_atom": 104, "magnetic_order": "none"}, "notes_on_the_results": {"notes": ["By Löwdin's projections, Cu's d orbitals hold 9.70 electrons, and dxy + dx²−y² − (dxz + dyz)/2 − dz² is −0.01, with z along the axis of Vzz. These counts move charge from anions to cations, so they compare only between sites with like neighbours, and to about 0.03 electron. A positive imbalance makes Vzz more positive, but uneven p orbitals, which aren't counted, often outweigh it.", "At Y1, Y2 and Sn, a coarser mesh of k-points may change the gradient by up to a quarter, or by 0.04 × 10²¹ V/m² where it is small."]}, "run_times": {"this_property": ["r²SCAN single point with electric field gradients, 2 runs (4 atoms): 24 s (4,200 k-points) and 50 s (10,164 k-points) on 16 vCPUs (AMD EPYC).", "r²SCAN single point (4 atoms, 2,160 k-points): 45 s on 4 vCPUs (AMD EPYC).", "Together these used 23 vCPU-minutes."]}}